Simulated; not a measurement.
{"series": "Guests making the same hops into vacancies of amorphous W₂C, in which only the guest changes", "guest": "Li", "host": "amorphous W₂C", "what": "One Li atom on a site of W, hopping into a vacancy of that site's element beside it. A real glass needn't diffuse by vacancies, which can close up, above all when it's warm.", "method": "Plane-wave PAW DFT in our DFT code, in neutral cells at the host's own lattice, with a Gaussian smearing of 0.1 eV and no vibrational terms. r²SCAN relaxed the atoms to about 0.025 eV/Å, and ran climbing-image elastic bands to 0.06, at the one k-point (¼, ¼, ¼) and without the program's default test that a top has only one unstable direction. Its energies are single points with a search for lower electronic states, on a shifted 2×2×2 mesh, with a smooth cutoff centred on 510 eV, and are extrapolated to no smearing. PBEsol and RPBE have the same structures, scaled to the host's volume in that functional, with no relaxation or search of their own, so a very low barrier can come out negative. They start from r²SCAN's state, or for a foreign guest from V to Ni afresh, with a moment on it.", "search": "The learned potential PET-MAD-S 1.6 tried 24 random vacancies, each with up to three of its nearest like atoms. 24 stayed open at both ends of a hop with a barrier, and each took its easiest such hop. r²SCAN ran 12 of them for the host's own atom, and these are among those that it confirmed. So they aren't a fair sample of all its sites, and probably favour that atom over a guest. A guest starts from that atom's band. The potential also relaxed three bowed paths for it, and r²SCAN ran the lowest that went another way, if that was about as low. Other neighbours' hops, and the vacancy's way back round the guest, weren't tried.", "definitions": "The substitution energy is that of exchanging a host atom for the guest, with both elements as reservoirs. It and the binding count from any lower state to which the host relaxed once its atom was put back (host_settled_by_eV). A vacancy's formation energy is against its own element too. The binding is positive where the guest makes the vacancy cheaper to form. The barrier is the path's top over its start. The activation over the host's own atom is the guest's barrier, less that atom's on the same hop and less the binding. An element's reference is its crystal, relaxed in each functional: body-centred cubic Li; body-centred cubic W. A rate is (kT/h) exp(−barrier/kT), with that prefactor assumed, for a guest that is already at the start. It ignores the hop back, and so is no rate of diffusion. Neighbours lie within 0.45 Å of the sum of the two covalent radii. Charges and volumes are Bader's, and are null where the program warned of unstable basins at or beside the guest, and for Be, whose charges proved erratic. Moments are Hirshfeld's, and in a host that is otherwise no magnet a small one on the cell alone may be an artefact. atoms_near lists those within 3.6 Å of the guest, by their x, y and z from it in Å. band is at the one k-point, and gives each image's distance of the guest from its start in Å, and its energy in eV. Of the other bands, an unfinished one was usually stopped as too high, so its top is no saddle, and one to no well ends under 0.05 eV below its top. band's_warnings are the program's own codes. estimated_change_at_a_relaxed_volume_eV comes from the pressures and the bulk modulus, and isn't included in any value.", "lab_check": "This sort of host hasn't been checked. In metallic glasses, changes between guests in the main method's mean activation over the host's own atom missed those in measured activation energies of diffusion by 105% of their size.", "known_errors": "Sites differ, and one guest's barriers in one host scatter by a median 60% of their mean. A missed path leaves a barrier too high. Twice as many bowed paths from another seed moved 48 barriers by a mean of 0.000 eV (0.0% of their mean size). Going from the one k-point to the mesh moved 1309 barriers of voids and vacancies by a mean of 0.05 eV (5% of their mean size), and a 3×3×3 mesh then moved 16 voids' barriers by a mean of 0.02 eV (1% of their mean size). VASP's r²SCAN, on the same structures, differed from 23 barriers by a mean of 0.005 eV (0.5% of their mean size). The test of a top's order left 13 voids' barriers unchanged, 12 of them in metallic glasses. Three more, in trial cells of nitrides, gave no comparison, as the repeat found a lower start. No larger cell was tried.", "the_host": {"cells": "3 periodic cells with no surface, chosen from four or five for a low energy and no strong Bragg peak, though so small a cell can be partly ordered or demixed. Learned potentials quenched them from the melt (NEP89, under 1 GPa, at about 200 and 800 K/ps). The learned PET-MAD-S 1.6 annealed each briefly and kept whichever of 510 or more local disturbances, swaps of unlike atoms among them, lowered it, and r²SCAN relaxed it to about zero stress. Such a glass can still settle further, and a deposited film can be more porous, less pure or crystalline.", "atoms_in_a_cell": {"C": 36, "W": 72}, "in_r²SCAN_without_spin": {"density_g_cm3": 16.52, "one_cell's_rough_bulk_modulus_GPa": 310, "states_at_the_Fermi_level_per_eV_and_atom": 0.44, "mean_Bader_charges_e": {"C": -1.6, "W": 0.8}}}, "over_the_hops": {"on_W_sites": {"substitution_energy_eV": {"count": 4, "mean": {"r²SCAN": -0.32, "PBEsol": 0.02, "RPBE": -0.19}, "r²SCAN's_range": [-0.5, -0.2], "r²SCAN's_standard_error": 0.07, "methods'_agreement_beyond_0.05_eV": {"on_each_member's_sign": {"agree": 1, "disagree": 2, "too_close_to_tell": 1}, "on_each_pair's_order": {"agree": 4, "disagree": 1, "too_close_to_tell": 1}}}, "binding_to_the_vacancy_eV": {"count": 2, "mean": {"r²SCAN": -0.54, "PBEsol": -0.5, "RPBE": -0.47}, "r²SCAN's_range": [-1.1, 0.01], "r²SCAN's_standard_error": 0.56, "methods'_agreement_beyond_0.05_eV": {"on_each_member's_sign": {"agree": 1, "disagree": 0, "too_close_to_tell": 1}, "on_each_pair's_order": {"agree": 1, "disagree": 0}}}, "barrier_eV": {"count": 1, "mean": {"r²SCAN": 0.2, "PBEsol": 0.21, "RPBE": 0.19}, "methods'_agreement_beyond_0.05_eV": {"on_each_member's_sign": {"agree": 1, "disagree": 0}}}, "activation_over_the_host's_own_atom_eV": {"count": 1, "mean": {"r²SCAN": 0.28, "PBEsol": 0.35, "RPBE": 0.23}, "methods'_agreement_beyond_0.05_eV": {"on_each_member's_sign": {"agree": 1, "disagree": 0}}}}}, "hops": [{"hop": 1, "cell": 2, "between_sites_of": "W", "no_barrier": "From both sites the guest relaxed to within 1 Å of one place, so it makes no hop between them.", "no_binding": "The guest's places with and without the vacancy are 2.4 Å apart, so the difference between two sites would count as binding.", "doubts": ["At the start, the guest lies over 1 Å from its place in the hop of the host's own atom."], "substitution_energy_eV": {"r²SCAN": -0.2, "PBEsol": 0.23, "RPBE": -0.06}, "barrier_of_the_host's_own_atom_eV": {"r²SCAN": 1.32, "PBEsol": 1.24, "RPBE": 1.26}, "vacancy's_formation_energy_with_no_guest_eV": {"r²SCAN": 1.78, "PBEsol": 2.27, "RPBE": 1.76}, "in_r²SCAN": {"with_no_vacancy": {"distance_from_the_site_Å": 0.2, "neighbours": {"C": {"count": 4, "shortest_Å": 2.08, "mean_Å": 2.22}, "W": {"count": 9, "shortest_Å": 2.77, "mean_Å": 2.97}}, "charge_e": 0.86, "volume_Å³": 3.0, "moment_μB": 0.0}, "at_the_start": {"neighbours": {"C": {"count": 2, "shortest_Å": 2.2, "mean_Å": 2.22}, "W": {"count": 10, "shortest_Å": 2.97, "mean_Å": 3.13}}, "charge_e": 0.88, "volume_Å³": 3.4, "moment_μB": 0.0, "atoms_near": "C 0.12 1.13 -1.88; C 1.00 0.66 1.89; C -1.12 2.24 0.78; C 0.20 -2.49 -0.96; W -1.73 0.30 -2.39; W -0.11 -2.77 1.05; W -1.80 -2.09 -1.13; W 0.92 2.80 0.80; W 1.87 -1.36 2.06; W 2.09 1.71 -1.59; W -0.90 2.85 -1.19; W 2.94 0.97 0.93; W -0.52 -0.79 3.11; W -2.72 -1.24 1.50; W -3.03 1.41 0.66; W -0.70 1.84 2.82"}}}, {"hop": 2, "cell": 2, "between_sites_of": "W", "barrier_eV": {"r²SCAN": 0.2, "PBEsol": 0.21, "RPBE": 0.19}, "end_over_start_eV": {"r²SCAN": -0.33, "PBEsol": -0.3, "RPBE": -0.3}, "substitution_energy_eV": {"r²SCAN": -0.5, "PBEsol": -0.22, "RPBE": -0.39}, "binding_to_the_vacancy_eV": {"r²SCAN": -1.1, "PBEsol": -1.09, "RPBE": -1.02}, "activation_over_the_host's_own_atom_eV": {"r²SCAN": 0.28, "PBEsol": 0.35, "RPBE": 0.23}, "barrier_of_the_host's_own_atom_eV": {"r²SCAN": 1.02, "PBEsol": 0.95, "RPBE": 0.97}, "vacancy's_formation_energy_with_no_guest_eV": {"r²SCAN": -0.14, "PBEsol": 0.26, "RPBE": -0.09}, "log10_of_the_hop's_rate_per_s": {"100 °C": {"r²SCAN": 10.2, "PBEsol": 10.0, "RPBE": 10.4, "spread": 0.4}, "400 °C": {"r²SCAN": 11.7, "PBEsol": 11.5, "RPBE": 11.8, "spread": 0.3}}, "in_r²SCAN": {"with_no_vacancy": {"distance_from_the_site_Å": 0.2, "neighbours": {"C": {"count": 4, "shortest_Å": 2.26, "mean_Å": 2.37}, "W": {"count": 10, "shortest_Å": 2.57, "mean_Å": 2.76}}, "charge_e": 0.83, "volume_Å³": 2.7, "moment_μB": 0.0}, "at_the_start": {"neighbours": {"C": {"count": 4, "shortest_Å": 2.19, "mean_Å": 2.32}, "W": {"count": 9, "shortest_Å": 2.56, "mean_Å": 2.85}}, "charge_e": 0.84, "volume_Å³": 2.8, "moment_μB": 0.0, "atoms_near": "C 2.13 0.42 0.31; C -2.05 -0.80 -0.41; C -0.24 -1.87 1.50; C 0.76 -1.03 -2.09; W 1.16 -0.35 2.25; W 1.77 0.79 -1.77; W -1.17 -0.30 -2.42; W -2.08 -0.81 1.70; W -1.11 -2.65 -0.32; W -0.48 2.70 -1.00; W -2.71 1.08 -0.37; W -1.07 1.96 2.00; W 1.80 2.52 0.69"}, "at_the_top": {"neighbours": {"C": {"count": 4, "shortest_Å": 2.06, "mean_Å": 2.17}, "W": {"count": 6, "shortest_Å": 2.55, "mean_Å": 2.81}}, "charge_e": 0.85, "volume_Å³": 2.9, "moment_μB": 0.0, "atoms_near": "C 0.30 -0.23 -2.03; C 1.63 1.22 0.46; C -0.66 -1.12 1.73; C -2.35 -0.03 -0.25; W 0.58 0.59 2.41; W -1.62 -2.00 -0.07; W 1.22 1.61 -1.61; W -1.64 0.52 -2.23; W -2.45 -0.03 1.82; W 0.79 -2.66 1.80; W 2.18 -1.18 -2.38; W -0.61 -2.12 -2.75"}, "moving_most_across_the_top": "the guest", "at_the_end": {"neighbours": {"C": {"count": 3, "shortest_Å": 2.06, "mean_Å": 2.22}, "W": {"count": 8, "shortest_Å": 2.71, "mean_Å": 2.85}}, "charge_e": 0.84, "volume_Å³": 2.9, "moment_μB": 0.0}, "jump_Å": 2.12, "neighbours_left_behind": 7, "other_atoms_that_moved_over_1_Å": [], "band": [[0.0, 0.0], [0.2, 0.06], [0.6, 0.21], [0.9, 0.28], [1.2, 0.23], [1.5, 0.06], [1.8, -0.1], [2.0, -0.23], [2.1, -0.26]], "moved_with_spin": false, "rise_in_the_cell's_pressure_from_start_to_top_GPa": 0.17, "estimated_change_at_a_relaxed_volume_eV": {"barrier": 0.01}}}, {"hop": 3, "cell": 3, "between_sites_of": "W", "no_barrier": "From both sites the guest relaxed to within 1 Å of one place, so it makes no hop between them.", "no_binding": "The guest's places with and without the vacancy are 1.9 Å apart, so the difference between two sites would count as binding.", "doubts": ["At the start, the guest lies over 1 Å from its place in the hop of the host's own atom."], "substitution_energy_eV": {"r²SCAN": -0.24, "PBEsol": 0.01, "RPBE": -0.15}, "barrier_of_the_host's_own_atom_eV": {"r²SCAN": 0.36, "PBEsol": 0.34, "RPBE": 0.36}, "vacancy's_formation_energy_with_no_guest_eV": {"r²SCAN": 1.84, "PBEsol": 2.07, "RPBE": 1.82}, "in_r²SCAN": {"with_no_vacancy": {"distance_from_the_site_Å": 0.1, "neighbours": {"C": {"count": 2, "shortest_Å": 2.08, "mean_Å": 2.1}, "W": {"count": 9, "shortest_Å": 2.57, "mean_Å": 2.91}}, "charge_e": 0.84, "volume_Å³": 2.9, "moment_μB": 0.0}, "at_the_start": {"neighbours": {"C": {"count": 2, "shortest_Å": 2.21, "mean_Å": 2.29}, "W": {"count": 9, "shortest_Å": 2.98, "mean_Å": 3.15}}, "charge_e": 0.88, "volume_Å³": 3.7, "moment_μB": 0.0, "atoms_near": "C -1.69 1.36 0.44; C 2.06 0.36 1.14; W -2.02 0.31 2.17; W 2.87 0.39 -0.76; W 1.28 2.19 -1.76; W 2.25 -1.71 1.27; W -3.12 -0.01 -0.44; W -1.60 2.36 -1.37; C -0.01 -1.37 -2.90; W -1.27 0.35 -2.99; W -0.55 3.00 1.20; W -0.24 -1.64 2.91; W -2.14 -2.44 0.89; W 2.11 2.45 1.01; C 1.67 -3.11 -0.26; C -2.78 -2.01 -1.04; W 1.66 0.54 3.15"}}}, {"hop": 4, "cell": 3, "between_sites_of": "W", "no_barrier": "The guest hardly rests at its start, as its path rises by under 0.05 eV, on the band or in the single points.", "substitution_energy_eV": {"r²SCAN": -0.34, "PBEsol": 0.07, "RPBE": -0.16}, "binding_to_the_vacancy_eV": {"r²SCAN": 0.01, "PBEsol": 0.09, "RPBE": 0.07}, "barrier_of_the_host's_own_atom_eV": {"r²SCAN": 0.66, "PBEsol": 0.6, "RPBE": 0.65}, "vacancy's_formation_energy_with_no_guest_eV": {"r²SCAN": 0.94, "PBEsol": 1.28, "RPBE": 0.91}, "in_r²SCAN": {"with_no_vacancy": {"distance_from_the_site_Å": 0.2, "neighbours": {"C": {"count": 3, "shortest_Å": 2.07, "mean_Å": 2.15}, "W": {"count": 8, "shortest_Å": 2.6, "mean_Å": 2.83}}, "charge_e": 0.85, "volume_Å³": 2.8, "moment_μB": 0.0}, "at_the_start": {"neighbours": {"C": {"count": 3, "shortest_Å": 2.06, "mean_Å": 2.15}, "W": {"count": 9, "shortest_Å": 2.6, "mean_Å": 2.97}}, "charge_e": 0.86, "volume_Å³": 3.0, "moment_μB": 0.0, "atoms_near": "C -0.99 -1.01 1.49; C 0.52 1.76 -0.94; C 2.22 -0.65 0.37; W -0.88 -2.45 -0.04; W 0.06 2.60 0.92; W 2.47 1.45 -0.08; W 0.89 0.65 -2.68; W -1.91 -0.82 -2.24; W 2.03 -0.04 2.32; C -2.75 0.75 -1.19; W -0.63 0.34 3.01; W -1.32 2.12 -1.96; W 1.71 -2.61 0.73; W 2.84 -1.36 -1.48; W 0.18 -2.29 2.77"}}}], "run_times": ["r²SCAN relaxations and elastic bands in our DFT code, for a hop into a vacancy, 4 runs (107 atoms): 27 to 54 s each on one H200.", "searches for lower electronic states, and single points in r²SCAN, PBEsol and RPBE, in our DFT code, 7 runs (107 to 108 atoms): 27 to 97 s each on one H200.", "a search for paths on the learned potential PET-MAD-S 1.6, 4 runs (107 atoms): 60 to 547 s each on 4 vCPUs (AMD EPYC, Intel Xeon).", "r²SCAN relaxations and elastic bands in our DFT code, for a hop into a vacancy, 4 runs (107 atoms): 16 to 27 s each on one H100.", "searches for lower electronic states, and single points in r²SCAN, PBEsol and RPBE, in our DFT code, 8 runs (107 to 108 atoms): 29 to 78 s each on one H100.", "r²SCAN relaxations in our DFT code, of a guest on the host's site, 4 runs (108 atoms): 159 to 765 s each on 8 vCPUs (Intel Xeon).", "r²SCAN relaxation of an element's crystal in our DFT code, 2 runs (1 atoms): 8 to 9 s each on 8 vCPUs (AMD EPYC).", "PBEsol relaxation of an element's crystal in our DFT code, 2 runs (1 atoms): 7 s each on 8 vCPUs (AMD EPYC).", "RPBE relaxation of an element's crystal in our DFT code, 2 runs (1 atoms): 6 to 8 s each on 8 vCPUs (AMD EPYC)."]}